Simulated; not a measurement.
{"formula": "Sr2ZnSbS5", "space_group": "Cmc2_1", "property": "band gap", "method": {"name": "HSE06, without phonons or spin–orbit coupling, but for the values that name the coupling", "program": "dft", "known_error": "In our tests HSE06 closed several narrow gaps, of up to 0.3 eV, and an optical one of 0.75 eV. A zero can also be false where the real crystal has a lower symmetry."}, "notes": ["The calculation keeps the crystal's symmetry, so it could miss a gap that needs orbitals or charges to order, or atoms to pair."], "structure": {"cell": {"a": 3.976, "b": 17.379, "c": 12.298}, "sites": [["Sr", "4a", 0, 0.0992, 0], ["Sr", "4a", 0, 0.1239, 0.3673], ["Zn", "4a", 0, 0.4406, 0.2334], ["Sb", "4a", 0, 0.2174, 0.6526], ["S", "4a", 0, 0.0606, 0.6325], ["S", "4a", 0, 0.2745, 1.0063], ["S", "4a", 0, 0.3003, 0.2958], ["S", "4a", 0, 0.3611, 0.6769], ["S", "4a", 0, 0.5003, 0.3964]], "relaxed_in": "r²SCAN", "starting_structure": "a calculated one from the Alexandria database"}, "values": {"band_gap_eV": 0.0, "band_gap_with_spin_orbit_eV": 0.0}, "ground_state": {"method": "r²SCAN", "program": "dft", "energy_above_hull_meV_per_atom": 84, "band_gap_eV": 0.0, "band_gap_with_spin_orbit_eV": 0.0, "magnetic_order": "none"}, "notes_on_the_results": {"notes": ["When HSE06 is made self-consistent with spin–orbit coupling, there is still no gap."]}, "run_times": {"this_property": ["HSE06 single point with band energies (18 atoms, 60 k-points, bands at 8 k-points): 50 s on 32 vCPUs (Intel Xeon).", "r²SCAN+SOC single point with band energies (18 atoms, 80 k-points, with a search for the band edges over many further k-points): 88 s on 16 vCPUs (Intel Xeon).", "HSE06+SOC single point with band energies (18 atoms, 60 k-points, bands at 3 k-points): 10 min on 16 vCPUs (Intel Xeon).", "Together these used 3.6 vCPU-hours."]}}